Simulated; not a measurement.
{"material": "YC₂ on BP(110)", "family": "metallic compounds on III–V and II–VI semiconductors", "design": {"semiconductor": "BP", "face": "(110)", "contact": "YC2"}, "name": "YC₂ on BP(110)", "semiconductor": "BP", "semiconductor_face": "(110)", "contact": "YC2", "contact_structure": "relaxed from COD 1532420", "contact_space_group": "I4/mmm", "spin": "none, so any magnetic order is left out", "terminating_element": null, "segregated_element": null, "method": "Periodic cells of alternating semiconductor and contact, each with two interfaces and its own orientation of the contact, which takes the strain. The learned potential PET-MAD chose each cell's endings and arrangement. Our DFT code then relaxed all but the semiconductor's middle in r²SCAN (PAW, 480 eV). A barrier joins r²SCAN's Fermi level to the bulk's HSE06 band edges through the electrostatic potential in that middle, with spin–orbit coupling in the valence edge. It and the interface energy are means of the cell's two interfaces. The interface energy is against the bulk semiconductor and the strained contact, whose strain energy is the learned potential's, at the chemical potentials given, and against the pure element for any added atoms. A relaxation has settled once its forces are under 0.12 eV/Å and the next step promises under 0.03 eV, or once they are under 0.35 eV/Å and two steps have gained under 0.03 eV.", "check_against_measurements": {"summary": "This method failed its comparison with measurements on such contacts. Against 47 published barriers of cleanly laid contacts on III–V crystals, nearly all pure metals and two on an antimony-covered face, it was 0.30 eV off (root mean square), and 0.19 eV too low on average. The difference between two contacts on one crystal was 0.22 eV off, which is worse than the 0.17 eV of predicting none, though the difference between two semiconductors under one metal did beat that. These compounds, the ordered alloys and interface energies are unchecked. So these values are this method's, and aren't known to be a real contact's.", "properties": {}}, "notes": ["with one cell, the barrier is that of the arrangement found, and another search could give a different one", "every interface is clean and at 0 K; the search lets the outer 3 to 4 Å of each crystal mix, which for a reactive metal can take up most or all of the contact, as that may be only 11 Å thick", "the search is short and can miss the lowest arrangement, and the barriers have no image lowering or band bending", "the k-mesh is shifted to leave out the zone's centre, so states at a band's very edge aren't sampled; a negative barrier means that the Fermi level lies in the band, and its size is rough", "VASP supplied the band edges' small steps from the k-mesh to the true extrema, and the spin–orbit shift"], "caution": "Some of these results are doubtful; see the notes after them.", "electron_barrier_eV": 1.43, "hole_barrier_eV": 0.51, "hse06_band_gap_eV": 1.95, "interface_energy_J_per_m2": 0.77, "values_are": "means over the cells", "cells_without_a_result": 0, "barrier_standard_error_eV": 0.14, "barrier_standard_error_is": "from the 0.14 eV by which such a contact's cells usually scatter", "chemical_potentials_against_the_elements_eV": {"B": -0.48, "P": -0.48, "Y": -0.67, "C": -0.34}, "cells": [{"contact_face": "(101)", "contact_strains_percent": [-2.0, -6.7], "area_angstrom2": 72.6, "formula": "C48B56P60Y30", "electron_barrier_eV": 1.43, "hole_barrier_eV": 0.51, "interface_energy_J_per_m2": 0.77, "k_mesh": [4, 4, 1], "largest_force_eV_per_angstrom": 0.08, "relaxation_settled": true, "thickest_mixed_layer_angstrom": 0.0, "contact_atoms": 78, "contact_atoms_over_3.6_angstrom_from_the_semiconductors": 58, "structure_from_the_learned_potential": {"lattice_angstrom": [[-6.409, 4.532, 0.0], [-3.205, -9.064, 0.0], [-1.873, 2.85, 35.006]], "species": ["C", "C", "C", "C", "C", "C", "C", "C", "C", "C", "C", "C", "Y", "Y", "Y", "Y", "Y", "Y", "P", "P", "P", "P", "B", "P", "B", "B", "P", "B", "P", "P", "P", "B", "P", "B", "B", "B", "B", "P", "B", "P", "B", "P", "B", "P", "B", "P", "B", "P", "B", "P", "B", "P", "B", "P", "B", "P", "B", "P", "B", "P", "B", "P", "B", "P", "B", "P", "B", "P", "B", "P", "B", "P", "B", "P", "B", "P", "B", "P", "B", "P", "B", "P", "B", "P", "B", "P", "B", "P", "B", "P", "B", "P", "B", "P", "B", "P", "B", "P", "B", "P", "B", "P", "B", "P", "B", "P", "B", "P", "B", "P", "B", "P", "B", "P", "B", "P", "B", "B", "B", "B", "P", "P", "B", "P", "P", "P", "B", "B", "P", "P", "P", "B", "P", "P", "Y", "Y", "Y", "Y", "Y", "Y", "C", "C", "C", "C", "C", "C", "C", "C", "C", "C", "C", "C", "Y", "Y", "Y", "Y", "Y", "Y", "C", "C", "C", "C", "C", "C", "C", "C", "C", "C", "C", "C", "Y", "Y", "Y", "Y", "Y", "Y", "C", "C", "C", "C", "C", "C", "C", "C", "C", "C", "C", "C", "Y", "Y", "Y", "Y", "Y", "Y"], "cartesian_positions_angstrom": [[-6.614, 0.086, -12.865], [-0.265, -0.45, -12.84], [-3.482, -2.204, -12.872], [-6.624, -3.665, -12.781], [-3.407, 1.492, -12.757], [-3.565, -5.764, -12.74], [-7.107, 1.066, -12.153], [-0.741, 0.472, -12.032], [-3.913, 2.449, -12.053], [-4.05, -1.377, -12.064], [-7.09, -2.743, -12.011], [-4.111, -4.968, -11.884], [-1.698, -1.642, -11.154], [-8.16, -0.88, -11.005], [-8.102, -4.81, -10.968], [-4.97, 0.406, -10.819], [-5.033, -7.134, -10.388], [-4.824, -3.26, -10.182], [-3.083, -0.915, -8.927], [-6.392, -1.149, -8.896], [-6.5, -5.39, -8.839], [-6.422, 3.287, -8.846], [-4.713, 2.347, -8.821], [-3.262, -5.717, -8.744], [-1.668, -2.256, -8.712], [-8.014, -2.1, -8.596], [-4.772, 1.168, -7.273], [-6.384, 0.015, -7.25], [-4.796, -7.914, -7.279], [-1.632, -3.428, -7.225], [-4.793, -3.391, -7.226], [-3.224, -9.062, -7.224], [-8.021, -3.398, -7.19], [-3.195, 0.025, -7.198], [-3.235, -4.549, -7.149], [-6.395, -4.478, -7.143], [-4.798, -2.255, -5.627], [-6.408, -5.67, -5.606], [-4.806, 2.268, -5.614], [-6.4, -1.12, -5.626], [-1.604, -2.273, -5.607], [-3.21, -5.677, -5.579], [-4.802, -6.806, -5.633], [-3.201, -1.127, -5.618], [-8.017, -2.254, -5.587], [-6.41, 3.396, -5.618], [-3.205, 0.0, -4.006], [-4.807, -3.399, -4.006], [-6.409, -4.532, -4.006], [-4.807, 1.133, -4.006], [0.0, 0.0, -4.006], [-1.602, -3.399, -4.006], [-3.205, -4.532, -4.006], [-1.602, 1.133, -4.006], [-6.409, 0.0, -4.006], [-8.012, -3.399, -4.006], [-4.807, -6.798, -2.403], [-3.205, -1.133, -2.403], [-4.807, -2.266, -2.403], [-6.409, -5.665, -2.403], [-8.012, -2.266, -2.403], [-6.409, 3.399, -2.403], [-1.602, -2.266, -2.403], [-3.205, -5.665, -2.403], [-4.807, 2.266, -2.403], [-6.409, -1.133, -2.403], [-3.205, -4.532, -0.801], [-1.602, 1.133, -0.801], [-3.205, 0.0, -0.801], [-4.807, -3.399, -0.801], [-6.409, 0.0, -0.801], [-8.012, -3.399, -0.801], [0.0, 0.0, -0.801], [-1.602, -3.399, -0.801], [-6.409, -4.532, -0.801], [-4.807, 1.133, -0.801], [-1.602, -2.266, 0.801], [-3.205, -5.665, 0.801], [-4.807, -6.798, 0.801], [-3.205, -1.133, 0.801], [-4.807, 2.266, 0.801], [-6.409, -1.133, 0.801], [-8.012, -2.266, 0.801], [-6.409, 3.399, 0.801], [-4.807, -2.266, 0.801], [-6.409, -5.665, 0.801], [0.0, 0.0, 2.403], [-1.602, -3.399, 2.403], [-3.205, -4.532, 2.403], [-1.602, 1.133, 2.403], [-6.409, -4.532, 2.403], [-4.807, 1.133, 2.403], [-6.409, 0.0, 2.403], [-8.012, -3.399, 2.403], [-3.205, 0.0, 2.403], [-4.807, -3.399, 2.403], [-8.012, -2.266, 4.006], [-6.409, 3.399, 4.006], [-1.602, -2.266, 4.006], [-3.205, -5.665, 4.006], [-4.807, -2.266, 4.006], [-6.409, -5.665, 4.006], [-4.807, 2.266, 4.006], [-6.409, -1.133, 4.006], [-4.807, -6.798, 4.006], [-3.205, -1.133, 4.006], [-6.416, -0.016, 5.642], [-8.017, -3.399, 5.616], [0.003, 0.005, 5.625], [-1.604, -3.404, 5.602], [-3.213, 0.016, 5.586], [-4.809, -3.404, 5.618], [-6.416, -4.538, 5.599], [-4.82, 1.12, 5.593], [-3.202, -4.533, 5.62], [-1.594, 1.144, 5.621], [-1.601, -2.211, 7.131], [-4.842, 2.246, 7.175], [-4.828, -2.254, 7.212], [-8.022, -2.266, 7.21], [-3.219, -1.122, 7.19], [-6.432, -5.706, 7.207], [-4.784, -6.781, 7.232], [-6.406, 3.407, 7.23], [-6.419, -1.134, 7.288], [-3.176, -5.632, 7.286], [-6.427, -4.472, 8.629], [-3.196, 0.152, 8.62], [-4.85, 1.121, 8.805], [-4.813, -3.473, 8.837], [-1.682, -3.134, 8.817], [-3.101, -4.456, 8.857], [-4.807, -7.912, 8.885], [-7.921, -3.294, 8.923], [-6.482, 3.535, 10.236], [-6.63, -0.386, 10.313], [-3.336, -6.418, 10.852], [-3.292, -2.679, 10.992], [-3.362, 1.218, 11.053], [-6.517, -4.0, 11.146], [-7.363, 1.379, 11.937], [-0.997, 0.522, 11.971], [-4.424, -0.848, 12.003], [-4.403, 3.036, 12.071], [-7.514, -2.169, 12.144], [-4.283, -4.696, 12.164], [-1.5, -2.307, 12.744], [-4.715, -7.65, 12.775], [-4.862, 0.075, 12.796], [-8.097, -5.118, 12.844], [-8.064, -1.281, 12.882], [-4.764, -3.723, 12.912], [-2.619, -4.103, 14.216], [-5.784, -1.882, 14.097], [-5.742, -5.739, 14.114], [-2.555, -0.429, 14.102], [-8.991, -3.354, 14.162], [-5.772, 1.912, 14.086], [-3.569, -2.263, 15.475], [-6.746, -0.066, 15.457], [-6.751, -3.896, 15.433], [-3.554, 1.41, 15.432], [-3.581, -6.11, 15.472], [-0.372, -0.83, 15.443], [-4.105, -1.359, 16.219], [-7.268, 0.844, 16.202], [-7.266, -2.966, 16.164], [-4.075, 2.322, 16.183], [-4.095, -5.184, 16.209], [-0.875, 0.087, 16.196], [-8.257, -1.144, 17.493], [-5.058, -3.379, 17.495], [-5.062, -7.161, 17.518], [-1.855, -1.877, 17.511], [-8.263, -4.894, 17.5], [-5.077, 0.424, 17.542], [-2.824, -3.855, 18.802], [-6.056, -1.587, 18.82], [-6.049, -5.325, 18.815], [-2.817, -0.078, 18.82], [-2.846, -7.586, 18.841], [-6.07, 2.258, 18.845], [-3.358, -2.945, 19.543], [-6.584, -0.686, 19.569], [-6.562, -4.411, 19.569], [-3.34, 0.844, 19.555], [-3.36, -6.666, 19.584], [-6.58, 3.182, 19.585], [-7.569, -2.653, 20.943], [-4.361, -4.811, 20.899], [-1.161, 0.463, 20.954], [-7.544, 1.127, 20.905], [-4.329, 2.656, 20.826], [-4.308, -1.112, 20.843]]}, "structure_relaxed_in_r2scan": {"lattice_angstrom": [[-6.409, 4.532, 0.0], [-3.205, -9.064, 0.0], [-1.907, 2.849, 34.983]], "species": ["C", "C", "C", "C", "C", "C", "C", "C", "C", "C", "C", "C", "Y", "Y", "Y", "Y", "Y", "Y", "P", "P", "P", "P", "B", "P", "B", "B", "P", "B", "P", "P", "P", "B", "P", "B", "B", "B", "B", "P", "B", "P", "B", "P", "B", "P", "B", "P", "B", "P", "B", "P", "B", "P", "B", "P", "B", "P", "B", "P", "B", "P", "B", "P", "B", "P", "B", "P", "B", "P", "B", "P", "B", "P", "B", "P", "B", "P", "B", "P", "B", "P", "B", "P", "B", "P", "B", "P", "B", "P", "B", "P", "B", "P", "B", "P", "B", "P", "B", "P", "B", "P", "B", "P", "B", "P", "B", "P", "B", "P", "B", "P", "B", "P", "B", "P", "B", "P", "B", "B", "B", "B", "P", "P", "B", "P", "P", "P", "B", "B", "P", "P", "P", "B", "P", "P", "Y", "Y", "Y", "Y", "Y", "Y", "C", "C", "C", "C", "C", "C", "C", "C", "C", "C", "C", "C", "Y", "Y", "Y", "Y", "Y", "Y", "C", "C", "C", "C", "C", "C", "C", "C", "C", "C", "C", "C", "Y", "Y", "Y", "Y", "Y", "Y", "C", "C", "C", "C", "C", "C", "C", "C", "C", "C", "C", "C", "Y", "Y", "Y", "Y", "Y", "Y"], "cartesian_positions_angstrom": [[-6.613, 0.065, -12.879], [-0.271, -0.497, -12.828], [-3.463, -2.252, -12.87], [-6.601, -3.732, -12.794], [-3.419, 1.496, -12.802], [-3.547, -5.801, -12.754], [-7.128, 1.036, -12.166], [-0.746, 0.422, -12.01], [-3.898, 2.446, -12.078], [-4.012, -1.409, -12.063], [-7.039, -2.795, -12.028], [-4.1, -4.961, -11.954], [-1.695, -1.683, -11.118], [-8.136, -0.976, -11.025], [-8.095, -4.84, -10.972], [-4.967, 0.38, -10.868], [-5.079, -7.215, -10.264], [-4.886, -3.266, -10.208], [-3.073, -0.9, -8.909], [-6.405, -1.082, -8.922], [-6.504, -5.375, -8.839], [-6.372, 3.278, -8.845], [-4.681, 2.293, -8.842], [-3.268, -5.643, -8.823], [-1.642, -2.142, -8.58], [-8.023, -2.116, -8.677], [-4.763, 1.164, -7.239], [-6.38, 0.019, -7.238], [-4.803, -7.926, -7.293], [-1.629, -3.434, -7.196], [-4.795, -3.367, -7.257], [-3.221, -9.063, -7.218], [-8.022, -3.364, -7.198], [-3.203, 0.016, -7.158], [-3.243, -4.554, -7.165], [-6.405, -4.458, -7.149], [-4.801, -2.26, -5.624], [-6.409, -5.659, -5.608], [-4.806, 2.271, -5.608], [-6.397, -1.124, -5.623], [-1.603, -2.27, -5.592], [-3.216, -5.675, -5.586], [-4.812, -6.802, -5.636], [-3.204, -1.139, -5.601], [-8.024, -2.246, -5.585], [-6.406, 3.395, -5.615], [-3.205, 0.0, -4.006], [-4.807, -3.399, -4.006], [-6.409, -4.532, -4.006], [-4.807, 1.133, -4.006], [0.0, 0.0, -4.006], [-1.602, -3.399, -4.006], [-3.205, -4.532, -4.006], [-1.602, 1.133, -4.006], [-6.409, 0.0, -4.006], [-8.012, -3.399, -4.006], [-4.807, -6.798, -2.403], [-3.205, -1.133, -2.403], [-4.807, -2.266, -2.403], [-6.409, -5.665, -2.403], [-8.012, -2.266, -2.403], [-6.409, 3.399, -2.403], [-1.602, -2.266, -2.403], [-3.205, -5.665, -2.403], [-4.807, 2.266, -2.403], [-6.409, -1.133, -2.403], [-3.205, -4.532, -0.801], [-1.602, 1.133, -0.801], [-3.205, 0.0, -0.801], [-4.807, -3.399, -0.801], [-6.409, 0.0, -0.801], [-8.012, -3.399, -0.801], [0.0, 0.0, -0.801], [-1.602, -3.399, -0.801], [-6.409, -4.532, -0.801], [-4.807, 1.133, -0.801], [-1.602, -2.266, 0.801], [-3.205, -5.665, 0.801], [-4.807, -6.798, 0.801], [-3.205, -1.133, 0.801], [-4.807, 2.266, 0.801], [-6.409, -1.133, 0.801], [-8.012, -2.266, 0.801], [-6.409, 3.399, 0.801], [-4.807, -2.266, 0.801], [-6.409, -5.665, 0.801], [0.0, 0.0, 2.403], [-1.602, -3.399, 2.403], [-3.205, -4.532, 2.403], [-1.602, 1.133, 2.403], [-6.409, -4.532, 2.403], [-4.807, 1.133, 2.403], [-6.409, 0.0, 2.403], [-8.012, -3.399, 2.403], [-3.205, 0.0, 2.403], [-4.807, -3.399, 2.403], [-8.012, -2.266, 4.006], [-6.409, 3.399, 4.006], [-1.602, -2.266, 4.006], [-3.205, -5.665, 4.006], [-4.807, -2.266, 4.006], [-6.409, -5.665, 4.006], [-4.807, 2.266, 4.006], [-6.409, -1.133, 4.006], [-4.807, -6.798, 4.006], [-3.205, -1.133, 4.006], [-6.416, -0.009, 5.638], [-8.013, -3.403, 5.603], [0.009, 0.004, 5.626], [-1.602, -3.396, 5.597], [-3.217, 0.02, 5.59], [-4.801, -3.402, 5.618], [-6.412, -4.532, 5.59], [-4.818, 1.125, 5.596], [-3.202, -4.53, 5.615], [-1.587, 1.141, 5.622], [-1.596, -2.198, 7.129], [-4.842, 2.241, 7.192], [-4.82, -2.258, 7.22], [-8.019, -2.266, 7.184], [-3.203, -1.099, 7.202], [-6.427, -5.702, 7.188], [-4.78, -6.777, 7.231], [-6.4, 3.428, 7.259], [-6.413, -1.136, 7.289], [-3.164, -5.632, 7.257], [-6.416, -4.413, 8.564], [-3.166, 0.108, 8.711], [-4.84, 1.127, 8.832], [-4.77, -3.498, 8.85], [-1.65, -3.142, 8.792], [-3.057, -4.49, 8.874], [-4.802, -7.842, 8.92], [-7.897, -3.251, 8.921], [-6.53, 3.531, 10.237], [-6.666, -0.385, 10.255], [-3.309, -6.42, 10.875], [-3.284, -2.626, 10.964], [-3.368, 1.234, 11.051], [-6.506, -4.0, 11.102], [-7.38, 1.397, 11.922], [-0.996, 0.535, 12.0], [-4.377, -0.861, 12.05], [-4.404, 3.036, 12.072], [-7.508, -2.221, 12.16], [-4.263, -4.664, 12.152], [-1.507, -2.291, 12.738], [-4.709, -7.615, 12.785], [-4.843, 0.084, 12.802], [-8.065, -5.106, 12.854], [-8.033, -1.308, 12.894], [-4.758, -3.716, 12.906], [-2.611, -4.122, 14.204], [-5.783, -1.875, 14.088], [-5.74, -5.737, 14.116], [-2.558, -0.443, 14.092], [-8.981, -3.366, 14.172], [-5.768, 1.918, 14.044], [-3.569, -2.297, 15.481], [-6.754, -0.066, 15.454], [-6.746, -3.894, 15.425], [-3.561, 1.398, 15.422], [-3.57, -6.119, 15.47], [-0.369, -0.858, 15.44], [-4.102, -1.37, 16.201], [-7.28, 0.843, 16.195], [-7.262, -2.969, 16.164], [-4.072, 2.324, 16.162], [-4.095, -5.194, 16.204], [-0.877, 0.065, 16.181], [-8.27, -1.158, 17.481], [-5.062, -3.385, 17.474], [-5.064, -7.174, 17.504], [-1.877, -1.891, 17.513], [-8.265, -4.9, 17.499], [-5.08, 0.414, 17.508], [-2.834, -3.884, 18.798], [-6.067, -1.6, 18.798], [-6.053, -5.356, 18.791], [-2.841, -0.084, 18.794], [-2.867, -7.614, 18.82], [-6.076, 2.236, 18.828], [-3.373, -2.964, 19.521], [-6.586, -0.68, 19.532], [-6.57, -4.445, 19.547], [-3.362, 0.851, 19.519], [-3.378, -6.682, 19.56], [-6.598, 3.151, 19.57], [-7.598, -2.686, 20.884], [-4.384, -4.855, 20.867], [-1.202, 0.457, 20.919], [-7.562, 1.106, 20.907], [-4.355, 2.634, 20.822], [-4.323, -1.114, 20.803]]}}], "notes_on_the_results": {"notes": ["in cell 1 the two interfaces together are rich in the semiconductor's anions, as the search could choose among a face's endings and add atoms; a real contact with fewer to draw on could have another barrier", "the chemical potentials given are in the middle of the range that the two crystals allow; the search could add or remove atoms at those, as if from a reservoir, and the interface energy includes what that gained; had the two crystals been their only source, with pure elements left over, the same cells would give about 1.4 J/m², or less if those elements reacted in turn"]}, "run_times": ["structure search with the learned potential PET-MAD, 2 runs (131 to 194 atoms): 715 to 981 s each on 16 vCPUs (AMD EPYC).", "r²SCAN relaxation in our DFT code (194 atoms): 136 s on 16 vCPUs (AMD EPYC).", "r²SCAN single point in our DFT code (194 atoms): 381 s on 16 vCPUs (AMD EPYC)."]}